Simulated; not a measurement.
{"formula": "SmTaO4", "space_group": "C2/c", "property": "band gap", "method": {"name": "HSE06, without phonons or spin–orbit coupling, but for the values that name the coupling", "program": "our DFT code"}, "notes": ["HSE06's band edges were sought on its k-mesh, at points where the ground state's bands lie at or near their edges, and where its own levels pointed to a narrower gap. So a place that symmetry doesn't fix is usually taken from those bands, and is only rough.", "Real 4f levels can lie within the gap, and absorb light below it.", "Coordinates of k are in the reciprocal axes of the conventional cell.", "The remaining notes are on the crystal's structure and ground state.", "Sm is calculated as trivalent, with its 4f electrons held in the core, so their moment and levels are left out. Its PAW file is pslibrary's, regenerated with an added f projector that was set by agreement with VASP.", "Sm's empty 4f level may really lie below the conduction band, and narrow the gap.", "The ground state's values with spin–orbit coupling are our DFT code's without it, plus the changes that VASP finds in r²SCAN, since our DFT code can't add it with our PAW files that hold 4f electrons in the core."], "values": {"band_gap_eV": 5.71, "gap_type": "indirect", "valence_top_at": "Γ", "conduction_bottom_at": "zone-boundary point k = (0, 1, 0)", "least_direct_gap_eV": 5.89, "least_direct_gap_at": "near k = (0, 0.85, 0)", "band_gap_with_spin_orbit_eV": 5.68, "least_direct_gap_with_spin_orbit_eV": 5.85}, "measured": ["Measured: optical gap 3.68 eV (diffuse reflectance)."], "structure": {"cell": {"a": 7.098, "b": 11.162, "c": 5.106, "beta": 130.27}, "sites": [["Sm", "4e", 0, 0.1315, 0.25], ["Ta", "4e", 0, 0.6004, 0.25], ["O", "8f", 0.1527, 0.2924, 0.6601], ["O", "8f", 0.2384, 0.4685, 0.2042]], "relaxed_in": "r²SCAN", "starting_structure": "a calculated one from the Materials Project"}, "ground_state": {"method": "r²SCAN", "program": "our DFT code", "energy_above_hull_meV_per_atom": 0, "band_gap_eV": 4.63, "band_gap_with_spin_orbit_eV": 4.6, "magnetic_order_without_4f_moments": "none"}, "notes_on_the_results": {"notes": ["The gap with spin–orbit coupling is HSE06's, less the 0.03 eV that the coupling takes from the gap in VASP's r²SCAN on this structure. That is only an estimate. The least direct gap with it is estimated in the same way. The coupling can't be added in our DFT code, since our PAW files with 4f electrons in the core are only scalar-relativistic."], "on_the_method": {"known_error": "In our tests on 35 oxides of early transition metals to which it gave over 4 eV, HSE06's gap was always wider than the measured one, mostly an edge of absorption, by 1.0 eV on average."}}, "run_times": {"this_property": ["Our DFT code, HSE06 single point with band energies (12 atoms, 32 k-points, bands at 6 k-points): 76 s on 16 vCPUs (AMD EPYC)."]}}